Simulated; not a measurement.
{"formula": "Nb", "space_group": "Im-3m", "property": "optical response and colour of a metal", "method": {"name": "r²SCAN", "program": "dft", "known_error": "In our tests on 21 metals, its reflectance near 633 nm missed the measured one by 4 percentage points in the median, but by 19 to 28 in copper, TiN and AuAl₂, and in an earlier test by 38 in VN."}, "notes": ["The spectrum is that of independent particles, without local fields or spin–orbit coupling. The free electrons' damping isn't calculated, but taken as 0.1 eV. The transitions between bands are smeared by 0.1 eV, and their lifetimes, which would smooth peaks and dips, are left out.", "A reflectance is a flat surface's at normal incidence, and the colour is that of its mirror reflection in daylight. They and ε are means over polarisations. The film is free-standing and has that mean ε, and the sunlight is AM1.5G. The sphere is far smaller than the wavelength, and a value for a range is a mean over photon energy. The dip is the lowest clear local minimum from 390 to 750 nm, and its place is only rough.", "The lowest plasmon is taken as the first energy at which ε₁ rises through zero with an ε₂ under 2, or under 5 if that zero is sharp. The strongest peak of energy loss can lie far higher. Over 8 eV ε₁ often grazes zero, so the plasmon can be many eV wide, and another zero could have counted. Its energy hasn't been tested against measurement."], "values": {"unscreened_plasma_energy_of_free_electrons_eV": 9.25, "lowest_plasmon_eV": 10.65, "interband_onset_eV": null, "reflectance_percent": {"450 nm": 59, "550 nm": 54, "633 nm": 54, "650 nm": 55}, "permittivity_at_633_nm": {"ε1": -1.7, "ε2": 18}, "dip_in_reflectance": {"wavelength_nm": 570, "reflectance_percent": 54}, "interband_ε2": {"0.5 eV": 4.0, "0.75 eV": 4.3, "1 eV": 6.8, "1.25 eV": 11, "1.5 eV": 14, "2 eV": 18, "3 eV": 19, "5 eV": 21}, "plasmonic_quality_−ε1/ε2_at_633_nm": 0.09, "colour_CIELAB": {"L*": 78, "a*": 2, "b*": -3, "C*": 4}, "sunlight_absorbed_by_an_opaque_piece_percent": 31, "daylight_through_a_10_nm_film_percent": 22, "absorption_of_a_small_sphere_in_water_um2_per_um3": {"400 to 700 nm": 13, "700 to 1350 nm": 4.6}, "mean_interband_ε2_from_800_to_2500_nm": 7.9}, "measured": ["The measured plasma energy is 10 eV, by far-infrared transmission, on a film (Perkowitz et al., Physical Review B, 1985).", "Measured: plasma energy 7.21 eV (from infrared Drude fit, optical).", "Measured: plasma energy 7.91 eV (from infrared Drude fit, optical)."], "structure": {"cell": {"a": 3.302}, "sites": [["Nb", "2a", 0, 0, 0]], "relaxed_in": "r²SCAN", "starting_structure": "a measured one from the Crystallography Open Database"}, "ground_state": {"method": "r²SCAN", "program": "dft", "energy_above_hull_meV_per_atom": 0, "magnetic_order": "none"}, "notes_on_the_results": {"notes": ["The mean ε₁ first rises through zero at 2.15 eV, but with an ε₂ of 20 that is too damped to count as a plasmon. The lowest zero that is sharp, or has little loss, is the plasmon at 10.65 eV.", "Up to 8 eV, the mean ε₂ of the transitions between bands has local peaks of 23 at 2.6 eV and 31 at 4.7 eV. It is already over 1 at 0.3 eV, the lowest energy that is looked at, so no onset is given. A clear window, in which it stays under 1 just above the plasmon, is looked for only where the plasmon lies under 5 eV.", "Between 0.5 and 5 eV, a small sphere of it in water absorbs with its most prominent peak at 4.08 eV, where its cross-section for each volume is 27 μm² per μm³ and ε is 1.2 + 15i. The sphere's plasmon needs ε₁ near −3.5 and a small ε₂."]}, "run_times": {"this_property": ["r²SCAN single point with independent-particle optics (1 atom, 15×15×15 k-mesh, 12 empty bands): 8 s on 4 vCPUs (AMD EPYC)."]}}